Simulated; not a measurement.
{"formula": "Zr4RhPd", "space_group": "Cmmm", "property": "relaxed structure and formation energy", "method": {"name": "r²SCAN", "program": "dft", "known_error": "On alloys and other crystals with few anions or none in our tests, it missed measured formation enthalpies by 0.05 eV per atom and volumes by 1.5% on average. Its competing phases and elements may have used any of our builds. Put on one zero, their energies agreed within 0.13 meV per atom in nine of ten, but about one magnetic run in fifty ended in another state."}, "notes": ["A learned potential took the relaxation's first steps, and DFT finished it. No distortion of lower symmetry was looked for, except any that an order of spins or orbitals brings, so the crystal may be unstable against one.", "The hull is built from a list of measured and predicted phases of these elements, in the same method. Most of those were relaxed by a learned potential and then loosely by DFT, which in a few left the potential's cell as it was.", "In our tests the cohesive energies of 22 transition metals missed by 0.4 eV per atom on average, and a compound carries its elements' errors in proportion.", "The states at the Fermi level are averaged over about 0.1 eV.", "A label such as Zr1 counts that element's sites, in the structure's order.", "The formation energy is relative to ω-Zr (lower in r²SCAN than its usual form), fcc Rh and fcc Pd (ferromagnetic in r²SCAN, unlike the real metal; the moments lower that metal by about 10 meV per Pd atom).", "Our list of phases has no other structure of this formula, so none was compared."], "structure": {"cell": {"a": 4.705, "b": 10.666, "c": 4.696}, "sites": [["Zr", "4i", 0, 0.3443, 0], ["Zr", "4j", 0, 0.1541, 0.5], ["Rh", "2a", 0, 0, 0], ["Pd", "2c", 0.5, 0, 0.5]], "relaxed_in": "r²SCAN", "before_relaxation": {"source": "a calculated one from the Open Quantum Materials Database", "space_group": "Cmmm", "cell": {"a": 4.728, "b": 10.667, "c": 4.727}, "sites": [["Zr", "4i", 0, 0.3442, 0], ["Zr", "4j", 0, 0.1548, 0.5], ["Rh", "2a", 0, 0, 0], ["Pd", "2c", 0.5, 0, 0.5]]}}, "values": {"formation_energy_eV_per_atom": -0.542, "energy_above_hull_meV_per_atom": 0, "cohesive_energy_eV_per_atom": 5.93, "band_gap_eV": 0.0, "states_at_fermi_level_per_eV_per_atom": 0.64, "unenhanced_sommerfeld_coefficient_mJ_per_K2_per_mol_of_atoms": 1.51, "density_g_per_cm3": 8.09, "volume_Å3_per_atom": 19.64, "magnetic_order": "none", "dimensions_of_bonding": 3, "is_polar": false, "nearest_neighbours_Å": {"Zr–Pd": 2.87, "Zr–Rh": 2.87}, "neighbours": {"Zr1": "2 Pd at 2.88 Å, 2 Rh at 2.88 Å and 9 Zr (4 at 3.10 and 5 at 3.32 Å)", "Zr2": "2 Rh at 2.87 Å, 2 Pd at 2.87 Å and 9 Zr at 3.10 to 3.32 Å", "Rh": "8 Zr (4 at 2.87 and 4 at 2.88 Å) and 4 Pd at 3.32 Å", "Pd": "8 Zr (4 at 2.87 and 4 at 2.88 Å) and 4 Rh at 3.32 Å"}, "lowest_mixture_of_other_formulas": [{"formula": "Zr2Pd", "space_group": "I4/mmm", "share_of_atoms": 0.5, "formation_energy_eV_per_atom": -0.49, "structure_is_from": "the Materials Project"}, {"formula": "Zr2Rh", "space_group": "I4/mmm", "share_of_atoms": 0.5, "formation_energy_eV_per_atom": -0.591, "structure_is_by_analogy": true}], "energy_above_that_mixture_meV_per_atom": -2}, "notes_on_the_results": {"notes": ["The Zr₂Rh in the mixture lies 7 meV per atom below a measured form, which is in space group I4/mcm (COD 1524522).", "The relaxed crystal is itself among the listed phases, one from OQMD.", "No lower state came from starting with parallel spins."]}, "run_times": {"relaxation_and_ground_state": ["The learned potential PET-MAD, first guess at the structure, which DFT may not use (6 atoms): 11 s on 4 vCPUs (AMD EPYC).", "r²SCAN single point, 5 runs (6 atoms): from 8 s (256 k-points, light settings) to 19 s (864 k-points) on 4 vCPUs (AMD EPYC), summing to 65 s.", "r²SCAN relaxation (6 atoms, 320 k-points, 5 steps): 19 s on 4 vCPUs (AMD EPYC).", "r²SCAN relaxation (6 atoms, 864 k-points, 4 steps): 10 s on 16 vCPUs (AMD EPYC).", "r²SCAN single point with band energies (6 atoms, 420 k-points, bands at 324 k-points): 9 s on 16 vCPUs (AMD EPYC).", "Together these used 11 vCPU-minutes."]}}